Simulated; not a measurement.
{"formula": "Zn0.75Mn0.25V2O4", "space_group": "I4_1/a", "property": "random alloy", "of": {"alloy": "Zn1-xMnxV2O4", "x": 0.25}, "method": {"name": "r²SCAN+U (U = 1.7 eV on Mn and 1 eV on V) on a special quasirandom cell of 112 atoms, at 0 K and without the entropy of mixing; the gap is HSE06's without spin–orbit coupling, from that cell's highest filled level to its lowest empty one", "program": "The DFT code, and icet 4.0 for the arrangement", "known_error": "In our tests on 44 magnetic insulators of 3d metals, HSE06 missed the measured gap, mostly an edge of absorption, by 0.7 eV on average, and was usually too wide."}, "notes": ["The gap is that of one small arrangement, whose outermost levels may lie on a few atoms, so it can differ in a larger cell.", "In our tests two codes' mixing energies differed by up to 1.3 meV per atom, which here would be 0.05 eV in the interaction parameter.", "r²SCAN+U can choose the wrong magnetic order for an end member, or give one to a crystal that really has none.", "The cell holds only 4 Mn atoms, so it is a rough stand-in for a random alloy.", "The distances are means over each shared site's 4 nearest atoms.", "The formation energy is relative to hcp Zn, Mn's fitted energy, V's fitted energy and O₂'s fitted energy."], "values": {"band_gap_eV": 2.67, "mixing_energy_meV_per_atom": 1.0, "interaction_parameter_eV_per_shared_site": 0.039, "formation_energy_eV_per_atom": -2.359, "net_spin_moment_μB_per_atom": null, "mean_sizes_of_spin_moments_in_atomic_spheres_μB": {"Mn": 4.01, "V": 1.5}, "density_g_per_cm3": 5.05, "volume_Å3_per_atom": 10.75, "volume_above_vegards_law_percent": 0.0, "mean_nearest_neighbour_distances_Å": {"Zn–O": 1.97, "Mn–O": 2.02}}, "structure": {"origin_choice": 2, "cell": {"a": 6.001, "c": 8.355}, "sites": [[{"Zn": 0.75, "Mn": 0.25}, "4a", 0, 0.25, 0.125], ["V", "8d", 0, 0, 0.5], ["O", "16f", 0.0079, 0.021, 0.7392]], "relaxed_in": "r²SCAN+U", "starting_structure": "one between the relaxed ZnV2O4 and MnV2O4, both begun in the structure of ZnV2O4, which is a measured one from the Crystallography Open Database"}, "ground_state": {"method": "r²SCAN+U", "program": "dft", "energy_above_hull_meV_per_atom": 1}, "notes_on_the_results": {"notes": ["The cell's spins were started in the antiferromagnetic order that was found for ZnV2O4, with its ions' orbitals filled as in the end members. Another cell, which was started in MnV2O4's order, gave a mixing energy of 6.0 meV per atom, at x = 0.25. No other start was tried, so a lower state may exist, and a real alloy's spins may be disordered. The mixing energy is taken from each end member's own lowest state, which for MnV2O4 is ferrimagnetic.", "ZnV2O4 has no spin on some or all of the sites of Mn, whose spins were started all parallel, which needn't be their own order.", "The structure is the supercell's average, in ZnV2O4's symmetry, and the atoms lie up to 0.05 Å from its sites. A learned potential took the relaxation's first steps, and DFT finished it.", "The cell's net moment of 0.18 μB per atom doesn't count as a value, since it may depend on this one arrangement, and on how its spins were started."]}, "run_times": {"this_property": ["r²SCAN+U single point (14 atoms, 4×4×4 k-mesh, spin-polarised): 6 s on 4 vCPUs (AMD EPYC 9R45).", "r²SCAN+U search for the lowest filling of the orbitals, 5 runs (spin-polarised, light settings): from 15 s to 22 min (both of those: 28 atoms, 8 k-points) on 4 vCPUs (Intel Xeon), summing to 27 min.", "r²SCAN+U single point, 15 runs: from 5 s (14 atoms, 4×4×4 k-mesh, light settings) to 64 s (14 atoms, 4×4×4 k-mesh, spin-polarised) on 4 vCPUs, summing to 6.3 min.", "r²SCAN+U single point (28 atoms, 32 k-points, spin-polarised, light settings): 12 s on 16 vCPUs (AMD EPYC).", "r²SCAN+U relaxation, 3 runs (14 atoms, 5×5×5 k-mesh, spin-polarised): from 17 s (3 steps) to 49 s (10 steps) on 4 vCPUs (Intel Xeon), summing to 1.8 min.", "r²SCAN+U relaxation, 2 runs (spin-polarised, 2 steps): 4 s (14 atoms, 288 k-points) and 4 s (28 atoms, 150 k-points) on one H100 GPU.", "r²SCAN+U relaxation (28 atoms, 36 k-points, spin-polarised, 9 steps): 30 s on 16 vCPUs (Intel Xeon).", "r²SCAN+U single point with band energies, 3 runs (28 atoms, 150 k-points, spin-polarised): from 41 s (bands at 10 k-points) to 87 s (bands at 54 k-points) on 4 vCPUs (AMD EPYC 9R45), summing to 2.9 min.", "The learned potential PET-OMat, first guess at the structure, which DFT may not use (28 atoms): 8 s on 4 vCPUs (AMD EPYC).", "r²SCAN+U single point, 12 runs (28 atoms, spin-polarised): from 16 s (3×3×3 k-mesh, light settings) to 69 s (36 k-points) on 4 vCPUs (Intel Xeon), summing to 7.7 min.", "r²SCAN+U single point, 32 runs (spin-polarised): from 13 s (14 atoms, 288 k-points) to 15 min (112 atoms, 48 k-points) on 16 vCPUs, summing to 45 min.", "r²SCAN+U relaxation, 7 runs (spin-polarised): from 19 s (28 atoms, 144 k-points, 2 steps) to 12 min (112 atoms, 12 k-points, 6 steps) on 16 vCPUs, summing to 23 min.", "r²SCAN+U single point with band energies, 5 runs (spin-polarised): from 6 s (14 atoms, 288 k-points, bands at 77 k-points) to 23 min (112 atoms, 48 k-points, bands at 49 k-points) on 16 vCPUs, summing to 57 min.", "The learned potential PET-OMat, relaxations of the shaken end members, with the choice of their supercell (112 atoms): 66 s on 4 vCPUs (AMD EPYC).", "icet and the learned potential PET-OMat, search for a special quasirandom structure, and its relaxation to start DFT from (112 atoms): 36 s on 4 vCPUs (AMD EPYC).", "HSE06 single point with band energies (112 atoms, 4 k-points, bands at 2 k-points, spin-polarised): 5.8 min on 32 vCPUs (Intel Xeon).", "Together these used 40 vCPU-hours and 8 s of an H100.", "Its runs, timed or not, include those on its pure end members."]}}